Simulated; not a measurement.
{"formula": "PrPd2Si", "space_group": "Pnma", "property": "electric field gradients and quadrupole couplings", "method": {"name": "r²SCAN", "program": "our DFT code", "known_error": "In our tests on 74 crystals, 83 quadrupole couplings of various elements lay typically 10% from the measured ones, and within 25% four times in five, though small ones can be far off."}, "notes": ["The gradients are for atoms at rest. Vzz is the tensor's principal value of largest size. A coupling is the size of eQVzz/h, for the isotope's tabulated quadrupole moment Q (Stone, IAEA, INDC(NDS)-0833, 2021).", "The gradient at Pd is what is left of large parts that cancel. In our repeats of gradients over 0.3 × 10²¹ V/m² that passed our other checks, our DFT code's and VASP's sizes differed by over a quarter at 3 of 36 sites of Pd and 12 of 55 of Pt.", "In our tests on five metals of lanthanides with 4f in the core, each relaxed in both codes, our DFT code's and VASP's gradients at atoms other than the lanthanide and Pt differed by up to a quarter, and small ones and their asymmetries by more.", "Any hyperfine field from the 4f moments of Pr is left out.", "The remaining notes are on the crystal's structure and ground state.", "Pr is calculated as trivalent, with its 4f electrons held in the core, so their moment and levels are left out. Its PAW file is pslibrary's, regenerated with an added f projector that was set by agreement with VASP."], "caution": "Some of these results are doubtful; see the notes after them.", "values": {"sites": {"Pr": {"Vzz_1e21_V_per_m2": null}, "Pd": {"Vzz_1e21_V_per_m2": -7.75, "asymmetry": 0.88, "Vzz_axis": "towards a neighbouring Si", "isotope": "105Pd", "quadrupole_coupling_size_MHz": 124, "highest_NQR_line_MHz": 33.3}, "Si": {"Vzz_1e21_V_per_m2": 1.9, "asymmetry": 0.94}}}, "structure": {"cell": {"a": 7.606, "b": 6.905, "c": 5.72}, "sites": [["Pr", "4c", 0.0312, 0.25, 0.1461], ["Pd", "8d", 0.1728, 0.0527, 0.5925], ["Si", "4c", 0.3736, 0.25, 0.8506]], "relaxed_in": "r²SCAN", "starting_structure": "a calculated one from the Materials Project"}, "ground_state": {"method": "r²SCAN", "program": "our DFT code", "energy_above_hull_meV_per_atom": 3, "magnetic_order_without_4f_moments": "none"}, "notes_on_the_results": {"notes": ["In 10²¹ V/m², Vzz comes out as +9.51 (asymmetry 0.41) at Pr. That isn't given as a value, since the 4f electrons are frozen as a round shell, which leaves out their own gradient.", "By Löwdin's projections, Pd's d orbitals hold 9.29 electrons, and dxy + dx²−y² − (dxz + dyz)/2 − dz² is +0.09, with z along the axis of Vzz. These counts move charge from anions to cations, so they compare only between sites with like neighbours, and to about 0.03 electron. A positive imbalance makes Vzz more positive, but uneven p orbitals, which aren't counted, often outweigh it.", "At Si, a coarser mesh of k-points may change the gradient by up to a quarter, or by 0.04 × 10²¹ V/m² where it is small.", "Where the asymmetry is near 1, Vzz's sign and axis say little."]}, "run_times": {"this_property": ["Our DFT code, r²SCAN single point with electric field gradients, 2 runs (16 atoms): 17 s (300 k-points) and 25 s (672 k-points) on 16 vCPUs (AMD EPYC).", "Our DFT code, r²SCAN single point (16 atoms, 300 k-points): 21 s on 16 vCPUs (AMD EPYC).", "Together these used 17 vCPU-minutes."]}}